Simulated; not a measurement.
{"formula": "LaPd2Ag", "space_group": "Pmmn", "property": "Bader charges", "method": {"name": "r²SCAN, with Bader's analysis of the density", "program": "our DFT code", "known_error": "In our tests on over 100 crystals, our DFT code's and VASP's mean charges of an element differed by 0.01 e in the median, and by about 0.3 e at most, in perchlorates, where our DFT code's match a calculation with all the electrons."}, "notes": ["A Bader charge is not an oxidation state: in a salt it's usually smaller, and in an alloy it also counts how the atoms share the space.", "Our own script averages the atoms' charges, and gives any maximum of the density on a bond between two like atoms of a non-metal or metalloid to those atoms.", "Electrons between the atoms, as in an electride, count as an atom's unless the density has a maximum there."], "values": {"mean_charges_e": {"La": 1.56, "Pd": -0.63, "Ag": -0.29}, "mean_basin_volumes_Å3": {"La": 20.8, "Pd": 20.8, "Ag": 19.9}}, "structure": {"origin_choice": 2, "cell": {"a": 4.695, "b": 6.3, "c": 5.556}, "sites": [["La", "2a", 0.25, 0.25, 0.1646], ["Pd", "4e", 0.25, 0.0231, 0.6591], ["Ag", "2b", 0.25, 0.75, 0.2606]], "relaxed_in": "r²SCAN", "starting_structure": "a calculated one from the Alexandria database"}, "ground_state": {"method": "r²SCAN", "program": "our DFT code", "energy_above_hull_meV_per_atom": 64, "magnetic_order": "none"}, "run_times": {"this_property": ["Our DFT code, r²SCAN single point with Bader charges (8 atoms, 560 k-points): 33 s on 4 vCPUs (AMD EPYC)."]}}